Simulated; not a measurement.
{"film": "RuAl", "face": "RuAl(110)", "precursor": "Ru(EtCp)2", "co_reactants": ["AlH(CH3)2"], "abbreviations": {"EtCpH": "1-ethylcyclopentadiene, C7H10", "EtCp": "ethylcyclopentadienyl, C7H9"}, "about": "A calculated cycle of thermal atomic layer deposition (ALD), in growth on one face of the film itself, so it says nothing of nucleation on another material. Its values are calculated, and use a measurement only where they say so. The precursor and the process may never have been tried, and volatility wasn't calculated. * marks an adsorbed species, (g) a gas and (s) a solid. Formulas show which atoms are joined, and no multiple bonds.", "caveat": "In rev-vdW-DF2's tests of this slab with Cl, CO and an adatom, a finer k-mesh than the energies' moved an energy of adsorption by up to 0.007 eV (0.4%), a wider cell (where the site was the same) by 0.01 eV (0.6%), and more held layers by 0.05 eV (2.7%), where the percentages are of those energies' mean size. The clean slab has no moment in rev-vdW-DF2, but r²SCAN+rVV10 has a magnetic state that is 1 meV an atom lower, which isn't used.", "series": ["Thermal ALD on RuAl(110) with AlH(CH3)2, in which the metal's precursor changes", "Thermal ALD on RuAl(110) from Ru(EtCp)2, in which the co-reactant changes", "Thermal ALD from Ru(EtCp)2 and AlH(CH3)2, in which the film or its face changes"], "conditions": "Ru(EtCp)2 at 10 Pa for 2 s, then AlH(CH3)2 at 100 Pa for 10 s, each followed by 5 s in vacuum. Single AlH(CH3)2 units are in equilibrium with larger molecules, which are taken to land as such units with no barrier.", "method": {"slab": "The slab was cut from the crystal at rev-vdW-DF2's lattice (a = 2.993 Å), and is 6.3 Å thick, with its lowest 50% of atoms held and Al and Ru outermost. In rev-vdW-DF2 its surface energy is 42% above that of the lowest face that was tried, (100), at chemical potentials midway between those of the film's equilibria with its two neighbouring solids.", "dft": "Plane-wave PAW DFT in our DFT code. Each adsorbed fragment and each step was calculated alone on a slab about 11 to 14 Å wide. Learned potentials proposed poses and paths, and rev-vdW-DF2 gave the structures and the adsorbates' harmonic vibrations. r²SCAN+rVV10, optB88-vdW and RPBE are single points on those. optB88-vdW is close kin to rev-vdW-DF2, so their agreement shows little. RPBE has no dispersion, and can leave a molecule unbound on those structures, which acts as a false barrier to its landing, so its kinetics means little for bulky precursors.", "network": "The steps were listed by rule: the loss of each ligand, the scissions of small fragments, chosen transfers of H and of ligands, and the ways to volatile products. A step outside that list may be faster. A metal complex or silane that any of our cycles doses is taken only in the pose in which it lands, even where a step makes it on the face. Some have a form that is lower by 0.2 to about 2 eV, so such a step can be far too slow. A larger ligand breaks down only by the one or two routes that a rough search with the learned potential PET-MAD found easiest, and takes H in one order. That choice matters: for one Ru precursor, adding other cycles' carbon fragments cut the growth 7 to 600 times, and the precursor's own deposition thousands of times. The co-reactant by itself runs on all this cycle's steps, which depend on the precursor's ligands, so its own deposit, and whether growth counts as self-limited, can differ greatly between cycles on one face.", "rates": "Harmonic transition-state theory, on the adsorbates' own modes less a saddle's lowest, with those under 50 cm⁻¹ raised to that, and ideal gases with their full entropy. There's no tunnelling, and equivalent paths count once. Diffusion and a molecule's landing in its adsorbed state are assumed to have no barrier. An atom joins or leaves a solid, with no barrier, as a bare adatom. On a flat face a lone one usually lies well above the solid, so the last ligand may leave more easily at a real step or island. A metal atom can also do so with one of the face's O, as at a kink, and in a further run with one halogen. Either can give etching, which may or may not be real. Where DFT's layers of a compound film's own elements, or of Al or Zn, gather into islands, atoms also pass straight between those and the solids, which can speed etching as well as growth, though a step's values are a lone adatom's. Other atoms first have to leave theirs.", "simulation": "Our own mean-field rate equations, with 15 sites a nm² and nothing fitted to measurements, ran from the clean face for up to 100 cycles. Residues can go on building up for thousands, so even a growth that isn't marked as still changing may later fall, or stop. By-products never return, one with a metal, Si or B but no C or H leaves no faster than its vapour pressure in that functional allows (where it isn't also a reactant, and the calculated solids and 100 Pa of O2 can make it up; RPBE's is often many powers of ten above the others', and can give false etching), and the face keeps its structure. In a cycle, residues stay on top and block the face, and a solid that their chemical potentials favour is only noted. The precursor was also run by itself, on the steps that all its cycles on this face share, and once more with its metal's carbides, nitrides, oxides and phosphides free to grow and one atomic layer of the film within reach. Any carbon of its own can also become graphite, with no barrier, in a third such run, and in no other. In those three its own O, and its N except on a nitride, are crowded as its other fragments are. No other solid has a surface of its own, so the model can miss the growth of an oxide that ends a real window. The cycles ended sooner only where they repeated exactly, or were very slow to integrate. Any others are marked as still changing if their deposit varied by over 5% plus 0.005 atoms a nm² in the last 30, unless they swing. A swing's mean can depend on the time steps. The metal and each calculated compound of the film's two elements can grow, with no barrier to nucleation or to mixing, though a bare metal atom reaches a compound only through its pure solid, and one atomic layer of the earlier film can react in each cycle, or in the whole of a reactant's run by itself. Many windows rest on that depth. Bare foreign adatoms that are under 1e-20 a site name no solid, unless the face also holds islands of them, or bare carbon chains.", "crowding": "A fragment's binding weakens as in DFT's layers of it, or of one with the same two or more atoms other than H, and steeply beyond the densest, which a small cell can make too sharp for a large ligand. Any other, and NH3, is raised by the layer's spreading pressure times its van der Waals footprint, and if it's volatile by at most its binding. Any attraction in DFT's layers is left out, unless single atoms gather into islands. A gas with a calculated vapour pressure counts as volatile above 1e-4 Pa, a sharp switch that can itself start or stop the growth. Only this cycle's own layers lend their curves, so another cycle on this face may crowd the same fragment differently. A molecule that may lie on top of the layer takes almost no room, so one that evaporates slowly can pile up past a layer. A metal complex's saddle is raised as its reactants are, and any other by the mean of its two sides. There are no hydrogen bonds between unlike species, so NH3 and H2O are hindered too much. In 5678 of our rev-vdW-DF2 calculations of a fragment or a saddle in a layer of another, made after this rule was chosen, the mean rise was 0.52 eV, and 0.80 eV by this rule, whose mean error was 0.50 eV (77% of the rises' mean size). 40% of those layers were of O, CO, Cl or F, and 75% on pure metals. A full layer can jam, since a step's products need their whole size in it, which can give a false lack of growth. Growth can be very sensitive to those sizes: making one residue 7% smaller cut one cycle's a hundredfold, and giving fragments that differ only in H their own sizes, in place of one, moved some onsets by over 200 K, in several functionals alike. The model also assumes that H crowds only H, that bare metal atoms crowd only each other, that a co-reactant's own O, N, halogen, Si, B, Al or Zn species crowd only each other (but for O beside a halide or oxide precursor), and that all the rest crowd each other. In DFT's layers those groups do crowd each other. The assumption stands in for a real layer's defects and for reactions on top of it, so the groups' amounts can add up to more than a real face holds. One further run has a single group. Where a layer was calculated in two cells, and its lone fragment binds more strongly in the wider one than in the narrower, that gain is left out, as is any smaller repulsion."}, "checks_against_measurements": ["This model missed our pass mark against published processes (70% of each outcome right, and temperatures within 50 K, better than guessing their median and 75% in order). So did an earlier version, whose cases guided its changes. It ran at its own doses, on flat faces, and is fitted to no case, but wasn't built blind to any. Growth counted, self-limited or not, at any temperature that the paper tried, unless one foreign solid stayed favoured. The figures are rev-vdW-DF2's. Its new cases are too few for a pass. Of 6 processes that grew the metal, it grew it in 3, but all of those are just old cases with one more dose. In 6 that grew an oxide or a nitride, it grew no metal, but nothing else either. For 7 precursors, its temperatures of decomposition were a mean 219 K from the published ones (42% of the absolute temperature; +162 K with its sign), or 120 K (23%; +40 K) if their carbon can become graphite, against 85 K for guessing their median. Many of the published ones are only upper bounds, and one is disputed. On the old cases, which are no test of the changes, it grew the metal in 19 of the 24 that did (RPBE in 4, and rev-vdW-DF2 in 2 if every adsorbate crowds every other), and wrongly in 3 of the 11 that didn't. It was off by 78 K (16%; +58 K) in 18 lowest reported temperatures of growth, against 47 K for guessing, and by 267 K (50%; +255 K) in 8 of decomposition, or 126 K (24%; +37 K) with graphite, against 86 K. Temperatures outside 50 to 650 °C count as those ends, and without graphite 9 of the 15 precursors didn't decompose below 650 °C. Most of the processes that grew the metal burn the ligands of Ru, Rh or Ir, and none confirms the model's growth from a chloride, or of a silicide or an aluminide.", "The model also missed our pass mark on published processes for Co, Cu, Ni, Pt, W and four nitrides, with no silicide or aluminide among them. They were listed beforehand, but the model was then changed after runs on closely related cycles, and a few weren't calculated. In rev-vdW-DF2 it grew the metal in 13 of 15 that did (7 if every adsorbate crowds every other, and 4 in RPBE), though two of those were only a Cu precursor's own decomposition. The count stayed at 13 until more of nitrogen's steps were added, which made it 14, but that came after these results had been seen, so the gain is no test. It grew the metal in just 2 of 12 more that had been set aside as poorer tests. It grew a conducting nitride in 2 of 10 that did, and only from 450 °C. Of 28 that gave an oxide, another nitride or nothing, it wrongly grew the conductor in 11 (4 with that crowding), and nothing in 14. With O₂ or O₃ as the only co-reactant, all 12 processes of Co, Cu, Ni and W really gave oxides, but it gave the metal in 7. It was off by a mean 122 K (23% of the absolute temperature; +89 K with its sign) in 11 lowest reported temperatures of growth, most of all on the nitrides, against 79 K for guessing their median. In 11 temperatures of decomposition, many only bounds and none on Cu or Ni, it was off by 264 K (51%; +264 K), or 135 K (26%; +84 K) with graphite, against 66 K. Those figures count as 650 °C the 2 that didn't grow below that, and the 7 that didn't decompose (1 with graphite).", "Against the tabulated enthalpies of 26 whole reactions of 12 precursors (halides, carbonyls and RuO₄), for each molecule of precursor, the mean absolute error was 1.57 eV (47% of the mean size) in rev-vdW-DF2, 1.59 (47%) in r²SCAN+rVV10, 1.94 (57%) in optB88-vdW and 1.76 (52%) in RPBE. Every one was too far uphill in every method, so the methods' spread doesn't show this error. VASP repeated three of them in all but RPBE, and was a further 0.05 to 0.36 eV uphill (2% to 13% of the error). In rev-vdW-DF2, 93 differences between them of over 0.3 eV (5.1 on average) were 15% off, and 95% had the right sign. So rev-vdW-DF2 missed our pass mark (0.5 eV and 15%). For 3 that burn two precursors' ligands, the mean absolute error was 5.53 eV (8.9% of the mean size) in rev-vdW-DF2, 4.46 (7.1%) in r²SCAN+rVV10, 5.67 (9.1%) in optB88-vdW and 4.88 (7.8%) in RPBE. So rev-vdW-DF2 missed our pass mark (the same).", "Against 15 barriers of small molecules on Ru, Rh, Ir and NiAl, derived from measurements (three are those of functionals that match molecular beams, one of them RPBE), the mean absolute error was 0.41 eV (46% of the mean size) in rev-vdW-DF2, 0.50 (55%) in r²SCAN+rVV10, 0.35 (39%) in optB88-vdW and 0.16 (18%) in RPBE. On average rev-vdW-DF2 put the 7 from the gas 0.56 eV (77%) too low, the 5 splittings on the surface 0.29 eV (31%) too low and the 3 recombinations 0.28 eV (22%) too high. In rev-vdW-DF2, 29 differences between them of over 0.2 eV (0.87 on average) were 58% off, and 86% had the right sign. So rev-vdW-DF2 missed our pass mark (0.2 eV and 25%, with differences under 50% off and 85% right in sign). RPBE met it. Trends between faces are barely tested. No measured case had a halogen, a precursor or a large ligand, or was on Mo or a silicide.", "Against 9 binding energies of H, O and small molecules on Ru, Rh and Ir, derived from measurements, the mean absolute error was 0.33 eV (29% of the mean size) in rev-vdW-DF2, 0.49 (43%) in r²SCAN+rVV10, 0.33 (29%) in optB88-vdW and 0.29 (25%) in RPBE. In rev-vdW-DF2, all of them were too strong. RPBE's error is mostly that of NH₃ and two alkanes, which it binds too weakly or not at all. In rev-vdW-DF2, 7 differences between them of over 0.2 eV (0.61 on average) were 25% off, and 100% had the right sign. So rev-vdW-DF2 missed our pass mark (0.2 eV and 25%, with differences under 50% off and 85% right in sign). Trends between faces are barely tested. No measured case had a halogen, a precursor or a large ligand, or was on Mo or a compound."], "this_network": {"fragments": 79, "steps": {"with a saddle": 95, "with no saddle on their lowest proposed path": 4, "with an estimated top": 2}, "layers": 10}, "how_steps_are_given": "Each functional's list is the reaction energy and the barrier (electronic, in eV), and log10 of the rate constant per second at 200, 300 and 400 °C. All are for the bare face, and count from reactants that lie apart, so crowding changes them. A rate is the constant times each reactant's coverage, and a landing's is for one site at its dose's pressure. The bonds and the prefactor are rev-vdW-DF2's, and the prefactor goes with the electronic barrier at 300 °C. The lists of fastest steps rank only scissions, chosen transfers and desorption, and not additions or most other reverse steps, which may be faster.", "cycle": {"simulation": "rev-vdW-DF2's at 400 °C", "outcome": "no growth of RuAl, with solid C favoured", "route": "A closed route for one unit of film, which doesn't run at any useful rate. It's pieced together from the commonest steps in any of that simulation's cycles, with a preference for taking up a co-reactant and for ordinary by-products.", "net": {"reaction": "Ru(EtCp)2(g) + AlH(CH3)2(g) → RuAl(s) + 14/3 CH3CCH(g) + 5/12 C2H4(g) + 7/6 CH4(g)", "electronic energy, and free energy at 200, 300 and 400 °C with each gas at 1 bar, in eV": {"rev-vdW-DF2": [6.37, 2.62, 1.9, 1.19], "r²SCAN+rVV10": [6.66, 2.91, 2.19, 1.48], "optB88-vdW": [6.2, 2.45, 1.73, 1.02], "RPBE": [5.12, 1.37, 0.65, -0.06]}, "agreement": "The functionals agree on the sign at 300 °C, where they differ by up to 1.54 eV, or 95% of its mean size.", "by_other_methods": {"about": "Enthalpy at 298 K, partly from measurement. The gases and the solid's free atoms are in each method, in Gaussians, with rev-vdW-DF2's vibrations. The atoms condense by their elements' measured enthalpies of sublimation (CRC Handbook, 2000), and a compound forms from its elements in rev-vdW-DF2. It has no spin–orbit coupling, whose lowering of a heavy atom would put deposition further downhill. No rate or simulation uses it. Against the tabulated enthalpies of 12 reductions of gaseous halides and oxides by H₂, the mean absolute error was 0.46 eV (20% of the mean size) in ωB97M-V, 0.55 (23%) in ωB97M(2) and 0.35 (15%) in CCSD(T). So ωB97M-V missed our pass mark (0.5 eV and 15%). On the 26 reactions by which the slabs' methods were checked, the mean absolute error was 0.72 eV (21% of the mean size) in ωB97M-V, 0.85 (25%) in ωB97M(2) and 0.32 (9.4%) in CCSD(T). On the 3 that burn ligands, the mean absolute error was 1.68 eV (2.7% of the mean size) in ωB97M-V, 1.68 (2.7%) in ωB97M(2) and 0.32 (2.1%) in CCSD(T) (on the 1 that gave a value). No scored case had Rh or Ir.", "enthalpy_at_25_°C_eV": {"CCSD(T)": 6.02, "ωB97M-V": 5.95, "ωB97M(2)": 6.57}}}, "doses": [{"dose": "Ru(EtCp)2", "sum": "Ru(EtCp)2(g) + Al* + 18 CCHCHCC* → RuAl(s) + 18 CCHCHCHC* + 14/3 CCC*", "steps": [{"step": "Ru(EtCp)2(g) → Ru(EtCp)2*", "rev-vdW-DF2": [-1.3, 0.0, 3.7, 3.6, 3.6], "r²SCAN+rVV10": [-1.5, 0.0, 3.7, 3.6, 3.6], "optB88-vdW": [-1.35, 0.0, 3.7, 3.6, 3.6], "RPBE": [0.49, 0.49, -6.4, -5.5, -4.8]}, {"step": "Ru(EtCp)2* → Ru(cyclo[C(CH2CH2)CHCHCHCH])(EtCp)* + H*", "rev-vdW-DF2": [-1.45, 0.7, 6.2, 7.3, 8.0], "r²SCAN+rVV10": [-1.72, 0.69, 6.3, 7.4, 8.1], "optB88-vdW": [-1.18, 0.8, 5.1, 6.4, 7.2], "RPBE": [-0.35, 1.01, 2.9, 4.6, 5.7], "bonds_at_the_saddle": "C–H 1.61 Å", "log10_prefactor": 13.4}, {"step": "Ru(cyclo[C(CH2CH2)CHCHCHCH])(EtCp)* → Ru(EtCp)* + cyclo[C(CH2CH2)CHCHCHCH]*", "rev-vdW-DF2": [-0.63, 0.61, 6.7, 7.9, 8.7], "r²SCAN+rVV10": [-0.7, 0.68, 5.9, 7.3, 8.2], "optB88-vdW": [-0.63, 0.56, 7.2, 8.3, 9.1], "RPBE": [-0.8, 0.59, 6.9, 8.1, 8.9], "bonds_at_the_saddle": "Ru–C 2.72 Å", "log10_prefactor": 13.3}, {"step": "Ru(EtCp)* → Ru(cyclo[C(CH2CH2)CHCHCHCH])* + H*", "rev-vdW-DF2": [0.04, 0.64, 6.7, 7.7, 8.4], "r²SCAN+rVV10": [-0.17, 0.63, 6.9, 7.8, 8.5], "optB88-vdW": [0.26, 0.75, 5.6, 6.8, 7.6], "RPBE": [0.46, 0.84, 4.6, 5.9, 6.9], "bonds_at_the_saddle": "C–H 1.59 Å", "log10_prefactor": 13.3}, {"step": "Ru(cyclo[C(CH2CH2)CHCHCHCH])* → Ru* + cyclo[C(CH2CH2)CHCHCHCH]*", "note": "Its top is the highest of several saddles.", "rev-vdW-DF2": [0.65, 1.47, -2.3, 0.4, 2.4], "r²SCAN+rVV10": [0.75, 1.71, -4.8, -1.6, 0.6], "optB88-vdW": [0.7, 1.33, -0.8, 1.7, 3.5], "RPBE": [0.97, 1.65, -4.3, -1.2, 1.0], "bonds_at_the_saddle": "Ru–C 2.96 Å", "log10_prefactor": 13.4}, {"step": "cyclo[C(CH2CH2)CHCHCHCH]* → cyclo[C(CHCH2)CHCHCHCH]* + H*", "times": "2", "rev-vdW-DF2": [-0.67, 0.23, 11.5, 11.8, 11.9], "r²SCAN+rVV10": [-0.78, 0.17, 12.2, 12.3, 12.4], "optB88-vdW": [-0.59, 0.32, 10.5, 10.9, 11.2], "RPBE": [-0.57, 0.31, 10.7, 11.0, 11.3], "bonds_at_the_saddle": "C–H 1.42 Å", "log10_prefactor": 13.8}, {"step": "cyclo[C(CHCH2)CHCHCHCH]* → cyclo[C(CHCH)CHCHCHCH]* + H*", "times": "2", "rev-vdW-DF2": [-0.21, 0.23, 11.6, 11.9, 12.1], "r²SCAN+rVV10": [-0.25, 0.25, 11.4, 11.7, 12.0], "optB88-vdW": [-0.18, 0.28, 11.2, 11.5, 11.8], "RPBE": [-0.18, 0.26, 11.3, 11.6, 11.9], "bonds_at_the_saddle": "C–H 1.57 Å", "log10_prefactor": 13.9}, {"step": "cyclo[C(CHCH)CHCHCHCH]* → cyclo[C(CHC)CHCHCHCH]* + H*", "times": "2", "rev-vdW-DF2": [-0.06, 0.59, 8.2, 9.0, 9.7], "r²SCAN+rVV10": [-0.18, 0.51, 9.0, 9.7, 10.3], "optB88-vdW": [-0.02, 0.68, 7.1, 8.2, 9.0], "RPBE": [-0.02, 0.64, 7.6, 8.6, 9.3], "bonds_at_the_saddle": "C–H 1.44 Å", "log10_prefactor": 14.2}, {"step": "cyclo[C(CHC)CHCHCHCH]* → cyclo[C(CC)CHCHCHCH]* + H*", "times": "2", "rev-vdW-DF2": [0.04, 0.75, 6.2, 7.4, 8.3], "r²SCAN+rVV10": [-0.11, 0.71, 6.6, 7.7, 8.5], "optB88-vdW": [0.11, 0.8, 5.7, 7.0, 7.9], "RPBE": [0.13, 0.82, 5.4, 6.8, 7.7], "bonds_at_the_saddle": "C–H 1.67 Å", "log10_prefactor": 14.0}, {"step": "cyclo[C(CC)CHCHCHCH]* → cyclo[C(CC)CCHCHCH]* + H*", "times": "2", "rev-vdW-DF2": [0.0, 0.57, 8.2, 9.1, 9.7], "r²SCAN+rVV10": [-0.19, 0.46, 9.4, 10.0, 10.5], "optB88-vdW": [0.06, 0.63, 7.6, 8.6, 9.3], "RPBE": [-0.01, 0.54, 8.5, 9.3, 9.9], "bonds_at_the_saddle": "C–H 1.59 Å", "log10_prefactor": 14.1}, {"step": "cyclo[C(CC)CCHCHCH]* → cyclo[C(CC)CCCHCH]* + H*", "times": "4/3", "rev-vdW-DF2": [0.09, 0.95, 4.7, 6.2, 7.3], "r²SCAN+rVV10": [-0.08, 0.89, 5.3, 6.7, 7.7], "optB88-vdW": [0.17, 1.0, 4.1, 5.8, 6.9], "RPBE": [0.26, 1.09, 3.1, 4.9, 6.2], "bonds_at_the_saddle": "C–H 1.58 Å", "log10_prefactor": 14.5}, {"step": "cyclo[C(CC)CCHCHCH]* → CCHCHCHCCC*", "times": "2/3", "rev-vdW-DF2": [0.16, 1.02, 4.0, 5.8, 7.1], "r²SCAN+rVV10": [0.25, 1.14, 2.7, 4.7, 6.2], "optB88-vdW": [-0.01, 0.93, 5.0, 6.6, 7.7], "RPBE": [-0.07, 1.08, 3.4, 5.3, 6.6], "bonds_at_the_saddle": "C–C 2.06 Å", "log10_prefactor": 14.8}, {"step": "cyclo[C(CC)CCCHCH]* → CHCHC(CC)CC*", "times": "4/3", "rev-vdW-DF2": [0.77, 1.46, -1.5, 1.2, 3.0], "r²SCAN+rVV10": [0.79, 1.65, -3.4, -0.5, 1.6], "optB88-vdW": [0.76, 1.44, -1.2, 1.4, 3.2], "RPBE": [0.79, 1.48, -1.6, 1.1, 2.9], "bonds_at_the_saddle": "C–C 1.94 Å", "log10_prefactor": 14.1}, {"step": "CHCHC(CC)CC* → CCHC(CC)CC* + H*", "times": "4/3", "rev-vdW-DF2": [-0.23, 0.32, 11.1, 11.6, 11.9], "r²SCAN+rVV10": [-0.34, 0.44, 9.8, 10.5, 11.0], "optB88-vdW": [-0.14, 0.33, 11.0, 11.5, 11.8], "RPBE": [-0.17, 0.34, 10.9, 11.4, 11.7], "bonds_at_the_saddle": "C–H 1.54 Å", "log10_prefactor": 14.4}, {"step": "CCHC(CC)CC* → CCHCCC* + C2*", "times": "4/3", "rev-vdW-DF2": [0.3, 1.18, 1.3, 3.4, 4.9], "r²SCAN+rVV10": [0.26, 1.25, 0.5, 2.8, 4.4], "optB88-vdW": [0.21, 1.15, 1.6, 3.7, 5.2], "RPBE": [0.27, 1.16, 1.5, 3.6, 5.1], "bonds_at_the_saddle": "C–C 2.29 Å", "log10_prefactor": 13.8}, {"step": "CCHCHCHCCC* → CCHCHCHC* + C2*", "times": "2/3", "rev-vdW-DF2": [-0.27, 0.66, 6.4, 7.5, 8.4], "r²SCAN+rVV10": [-0.36, 0.67, 6.3, 7.5, 8.3], "optB88-vdW": [-0.27, 0.71, 5.9, 7.1, 8.0], "RPBE": [-0.12, 0.73, 5.7, 6.9, 7.9], "bonds_at_the_saddle": "C–C 1.90 Å", "log10_prefactor": 13.4}, {"step": "CCHCHCC* → CCHCHC* + C*", "times": "2/3", "rev-vdW-DF2": [-0.14, 1.22, 0.3, 2.6, 4.1], "r²SCAN+rVV10": [-0.25, 1.09, 1.7, 3.7, 5.1], "optB88-vdW": [-0.09, 1.31, -0.6, 1.8, 3.5], "RPBE": [-0.17, 1.28, -0.3, 2.0, 3.7], "bonds_at_the_saddle": "C–C 2.06 Å", "log10_prefactor": 13.3}, {"step": "CCHCCC* → CCHCC* + C*", "times": "4/3", "rev-vdW-DF2": [-0.47, 1.03, 2.3, 4.2, 5.5], "r²SCAN+rVV10": [-0.58, 1.04, 2.3, 4.1, 5.5], "optB88-vdW": [-0.43, 1.08, 1.8, 3.7, 5.1], "RPBE": [-0.45, 1.06, 2.1, 4.0, 5.3], "bonds_at_the_saddle": "C–C 1.95 Å", "log10_prefactor": 13.3}, {"step": "CCHCHC* → 2 CHC*", "times": "2/3", "rev-vdW-DF2": [0.33, 1.13, 2.0, 4.0, 5.4], "r²SCAN+rVV10": [0.19, 1.11, 2.2, 4.2, 5.6], "optB88-vdW": [0.37, 1.22, 1.1, 3.2, 4.8], "RPBE": [0.55, 1.21, 1.1, 3.3, 4.8], "bonds_at_the_saddle": "C–C 2.16 Å", "log10_prefactor": 13.9}, {"step": "CCHCC* → CCCC* + H*", "times": "4/3", "rev-vdW-DF2": [0.18, 1.1, 2.6, 4.4, 5.7], "r²SCAN+rVV10": [0.07, 1.08, 2.8, 4.6, 5.8], "optB88-vdW": [0.24, 1.15, 2.0, 3.9, 5.3], "RPBE": [0.33, 1.23, 1.2, 3.2, 4.7], "bonds_at_the_saddle": "C–H 1.51 Å", "log10_prefactor": 14.0}, {"step": "CCCC* → CCC* + C*", "times": "4/3", "rev-vdW-DF2": [-0.07, 1.28, 0.2, 2.5, 4.1], "r²SCAN+rVV10": [-0.18, 1.29, 0.1, 2.4, 4.1], "optB88-vdW": [-0.06, 1.31, -0.1, 2.2, 3.9], "RPBE": [-0.12, 1.23, 0.7, 2.9, 4.5], "bonds_at_the_saddle": "C–C 1.96 Å", "log10_prefactor": 13.7}, {"step": "CHC* → C2* + H*", "times": "4/3", "rev-vdW-DF2": [0.3, 1.2, 2.0, 4.0, 5.5], "r²SCAN+rVV10": [0.21, 1.2, 2.0, 4.0, 5.5], "optB88-vdW": [0.31, 1.24, 1.6, 3.7, 5.2], "RPBE": [0.38, 1.21, 2.0, 4.0, 5.5], "bonds_at_the_saddle": "C–H 1.50 Å", "log10_prefactor": 14.6}, {"step": "CCHCHCC* + H* → CCHCHCHC*", "times": "52/3", "rev-vdW-DF2": [-0.33, 0.96, 3.2, 5.0, 6.3], "r²SCAN+rVV10": [-0.19, 0.99, 2.9, 4.7, 6.0], "optB88-vdW": [-0.42, 1.0, 2.8, 4.6, 6.0], "RPBE": [-0.56, 0.94, 3.4, 5.2, 6.4], "bonds_at_the_saddle": "C–H 1.53 Å", "log10_prefactor": 13.4}, {"step": "C2* + C* → CCC*", "times": "10/3", "rev-vdW-DF2": [0.3, 1.3, -0.9, 1.5, 3.2], "r²SCAN+rVV10": [0.37, 1.39, -1.9, 0.7, 2.5], "optB88-vdW": [0.32, 1.32, -1.2, 1.3, 3.0], "RPBE": [0.2, 1.22, -0.1, 2.1, 3.7], "bonds_at_the_saddle": "C–C 1.98 Å", "log10_prefactor": 12.9}, {"step": "Ru* → Ru(s)", "reaction_energy_eV": {"rev-vdW-DF2": -1.53, "r²SCAN+rVV10": -1.58, "optB88-vdW": -1.46, "RPBE": -1.42}}, {"step": "Ru(s) + Al* → RuAl(s)", "reaction_energy_eV": {"rev-vdW-DF2": -0.38, "r²SCAN+rVV10": -0.54, "optB88-vdW": -0.37, "RPBE": -0.63}}]}, {"dose": "AlH(CH3)2", "sum": "AlH(CH3)2(g) + 18 CCHCHCHC* + 14/3 CCC* → Al* + 18 CCHCHCC* + 14/3 CH3CCH(g) + 5/12 C2H4(g) + 7/6 CH4(g)", "steps": [{"step": "AlH(CH3)2(g) → AlH(CH3)2*", "rev-vdW-DF2": [-2.81, 0.0, 3.7, 4.8, 4.9], "r²SCAN+rVV10": [-3.19, 0.0, 2.7, 4.1, 4.8], "optB88-vdW": [-2.68, 0.0, 3.6, 4.7, 4.9], "RPBE": [-1.97, 0.0, 4.6, 5.0, 4.9]}, {"step": "AlH(CH3)2* → Al(CH3)2* + H*", "rev-vdW-DF2": [-0.1, 0.3, 11.8, 12.3, 12.6], "r²SCAN+rVV10": [-0.13, 0.41, 10.6, 11.3, 11.8], "optB88-vdW": [-0.07, 0.24, 12.3, 12.7, 13.0], "RPBE": [-0.05, 0.23, 12.5, 12.9, 13.1], "bonds_at_the_saddle": "Al–H 2.46 Å", "log10_prefactor": 14.9}, {"step": "CCHCHCHC* → CCHCHCC* + H*", "times": "18", "rev-vdW-DF2": [0.33, 1.29, 1.2, 3.3, 4.8], "r²SCAN+rVV10": [0.19, 1.18, 2.3, 4.2, 5.6], "optB88-vdW": [0.42, 1.42, -0.3, 2.1, 3.8], "RPBE": [0.56, 1.5, -1.1, 1.4, 3.2], "bonds_at_the_saddle": "C–H 1.53 Å", "log10_prefactor": 14.6}, {"step": "Al(CH3)2* → Al(CH3)* + CH3*", "note": "Its lowest proposed path had no saddle. Any further barrier is the height of a pose on that path over the lowest one.", "rev-vdW-DF2": [-0.22, 0.0, 12.2, 12.2, 12.2], "r²SCAN+rVV10": [-0.26, 0.0, 12.2, 12.2, 12.2], "optB88-vdW": [-0.15, 0.0, 12.2, 12.2, 12.2], "RPBE": [-0.13, 0.0, 12.2, 12.2, 12.2], "log10_prefactor": 12.2}, {"step": "Al(CH3)* → Al* + CH3*", "rev-vdW-DF2": [0.32, 0.88, 2.7, 4.2, 5.3], "r²SCAN+rVV10": [0.33, 0.97, 1.7, 3.4, 4.7], "optB88-vdW": [0.43, 0.94, 2.0, 3.7, 4.9], "RPBE": [0.76, 1.21, -0.9, 1.3, 2.9], "bonds_at_the_saddle": "Al–C 2.45 Å", "log10_prefactor": 12.0}, {"step": "CH3* → CH2* + H*", "times": "5/6", "rev-vdW-DF2": [-0.27, 0.3, 10.8, 11.2, 11.5], "r²SCAN+rVV10": [-0.37, 0.31, 10.6, 11.1, 11.4], "optB88-vdW": [-0.24, 0.33, 10.4, 10.9, 11.2], "RPBE": [-0.24, 0.32, 10.6, 11.1, 11.4], "bonds_at_the_saddle": "C–H 1.59 Å", "log10_prefactor": 13.8}, {"step": "CCC* + H* → CHCC*", "times": "14/3", "rev-vdW-DF2": [-0.17, 0.74, 5.5, 6.9, 7.9], "r²SCAN+rVV10": [-0.06, 0.83, 4.5, 6.1, 7.2], "optB88-vdW": [-0.23, 0.75, 5.4, 6.8, 7.8], "RPBE": [-0.24, 0.74, 5.5, 6.9, 7.9], "bonds_at_the_saddle": "C–H 1.55 Å", "log10_prefactor": 13.4}, {"step": "CHCC* + H* → CH2CC*", "times": "14/3", "rev-vdW-DF2": [0.17, 0.64, 6.0, 7.3, 8.1], "r²SCAN+rVV10": [0.34, 0.75, 4.9, 6.3, 7.3], "optB88-vdW": [0.1, 0.65, 5.9, 7.2, 8.1], "RPBE": [0.06, 0.63, 6.2, 7.4, 8.3], "bonds_at_the_saddle": "C–H 1.52 Å", "log10_prefactor": 12.9}, {"step": "CH2CC* + H* → CH3CC*", "times": "14/3", "rev-vdW-DF2": [-0.13, 0.63, 6.2, 7.5, 8.3], "r²SCAN+rVV10": [-0.04, 0.66, 6.0, 7.2, 8.1], "optB88-vdW": [-0.2, 0.65, 6.0, 7.3, 8.2], "RPBE": [-0.21, 0.61, 6.5, 7.7, 8.5], "bonds_at_the_saddle": "C–H 1.61 Å", "log10_prefactor": 13.0}, {"step": "CH3CC* + H* → CH3CCH*", "times": "14/3", "rev-vdW-DF2": [-0.25, 0.81, 5.9, 7.4, 8.5], "r²SCAN+rVV10": [-0.18, 0.96, 4.3, 6.1, 7.4], "optB88-vdW": [-0.28, 0.82, 5.8, 7.3, 8.4], "RPBE": [-0.3, 0.61, 8.1, 9.2, 10.0], "bonds_at_the_saddle": "C–H 1.48 Å", "log10_prefactor": 14.5}, {"step": "CH3CCH* → CH3CCH(g)", "times": "14/3", "rev-vdW-DF2": [3.05, 3.05, -14.2, -8.7, -4.8], "r²SCAN+rVV10": [3.35, 3.35, -17.5, -11.4, -7.1], "optB88-vdW": [2.9, 2.9, -12.7, -7.4, -3.7], "RPBE": [2.11, 2.11, -4.2, -0.4, 2.2], "log10_prefactor": 18.1}, {"step": "2 CH2* → C2H4*", "times": "5/12", "rev-vdW-DF2": [-0.3, 0.94, 3.0, 4.7, 5.9], "r²SCAN+rVV10": [-0.16, 0.98, 2.6, 4.4, 5.6], "optB88-vdW": [-0.33, 0.96, 2.8, 4.5, 5.7], "RPBE": [-0.37, 1.06, 1.8, 3.7, 5.0], "bonds_at_the_saddle": "C–C 2.20 Å", "log10_prefactor": 13.0}, {"step": "C2H4* → C2H4(g)", "times": "5/12", "rev-vdW-DF2": [1.37, 1.37, 2.3, 4.8, 6.5], "r²SCAN+rVV10": [1.56, 1.56, 0.3, 3.1, 5.1], "optB88-vdW": [1.26, 1.26, 3.5, 5.8, 7.3], "RPBE": [0.63, 0.63, 10.2, 11.3, 12.0], "log10_prefactor": 16.8}, {"step": "CH3* + H* → CH4*", "times": "7/6", "rev-vdW-DF2": [0.2, 0.79, 5.4, 7.0, 8.2], "r²SCAN+rVV10": [0.37, 0.97, 3.5, 5.5, 6.8], "optB88-vdW": [0.04, 0.73, 6.1, 7.6, 8.7], "RPBE": [-0.13, 0.62, 7.3, 8.6, 9.5], "bonds_at_the_saddle": "C–H 1.55 Å", "log10_prefactor": 14.0}, {"step": "CH4* → CH4(g)", "times": "7/6", "rev-vdW-DF2": [0.2, 0.2, 11.3, 11.5, 11.6], "r²SCAN+rVV10": [0.25, 0.25, 10.7, 11.0, 11.2], "optB88-vdW": [0.22, 0.22, 11.0, 11.3, 11.4], "RPBE": [-0.13, 0.0, 13.0, 13.1, 13.1], "log10_prefactor": 13.2}]}]}, "competing_reactions": {"fastest_steps_of_each_reactant_and_ligand": {"Ru(EtCp)2*": [{"step": "Ru(EtCp)2* → Ru(cyclo[C(CH2CH2)CHCHCHCH])(EtCp)* + H*", "values": "as above"}, {"step": "Ru(EtCp)2* → Ru(EtCp)2(g)", "rev-vdW-DF2": [1.3, 1.3, 4.1, 6.5, 8.2], "r²SCAN+rVV10": [1.5, 1.5, 1.9, 4.7, 6.6], "optB88-vdW": [1.35, 1.35, 3.5, 6.0, 7.8], "RPBE": [-0.49, 0.0, 13.0, 13.1, 13.1], "log10_prefactor": 17.9}, {"step": "Ru(EtCp)2* → Ru(EtCp)* + (EtCp)*", "rev-vdW-DF2": [-1.84, -6.2, -2.8, -0.4], "r²SCAN+rVV10": [-2.02, 1.97, -6.8, -3.3, -0.8], "optB88-vdW": [-1.7, 1.93, -6.4, -3.0, -0.5], "RPBE": [-1.18, 2.21, -9.4, -5.5, -2.7], "bonds_at_the_saddle": "Ru–C 2.25 Å", "log10_prefactor": 14.0}], "AlH(CH3)2*": [{"step": "AlH(CH3)2* → Al(CH3)2* + H*", "values": "as above"}, {"step": "AlH(CH3)2* → AlH(CH3)* + CH3*", "rev-vdW-DF2": [-0.41, 0.06, 12.1, 12.2, 12.3], "r²SCAN+rVV10": [-0.47, 0.07, 12.0, 12.1, 12.2], "optB88-vdW": [-0.32, 0.07, 12.0, 12.1, 12.2], "RPBE": [-0.29, 0.07, 12.0, 12.1, 12.2], "bonds_at_the_saddle": "Al–C 2.26 Å", "log10_prefactor": 12.8}, {"step": "AlH(CH3)2* → AlH(CH3)2(g)", "rev-vdW-DF2": [2.81, 2.81, -11.5, -6.5, -3.0], "r²SCAN+rVV10": [3.19, 3.19, -15.6, -9.9, -5.8], "optB88-vdW": [2.68, 2.68, -10.1, -5.4, -2.0], "RPBE": [1.97, 1.97, -2.6, 0.9, 3.3], "log10_prefactor": 18.2}], "(EtCp)*": [{"step": "(EtCp)* → cyclo[C(CH2CH2)CHCHCHCH]* + H*", "rev-vdW-DF2": [-0.24, 0.5, 8.4, 9.1, 9.6], "r²SCAN+rVV10": [-0.39, 0.47, 8.7, 9.4, 9.8], "optB88-vdW": [-0.11, 0.6, 7.3, 8.2, 8.9], "RPBE": [0.03, 0.68, 6.4, 7.5, 8.3], "bonds_at_the_saddle": "C–H 1.55 Å", "log10_prefactor": 13.5}], "CH3*": [{"step": "CH3* → CH2* + H*", "values": "as above"}, {"step": "CH3* → CH3(g)", "rev-vdW-DF2": [2.2, 2.2, -6.2, -2.2, 0.5], "r²SCAN+rVV10": [2.17, 2.17, -5.8, -1.9, 0.8], "optB88-vdW": [2.08, 2.08, -4.8, -1.1, 1.5], "RPBE": [1.58, 1.58, 0.4, 3.2, 5.2], "log10_prefactor": 17.1}]}, "the_precursor_alone": {"about": "One dose and purge of the precursor on the clean face at 400 °C, in rev-vdW-DF2's simulation.", "gases_given_off_less_taken_up_per_nm2": {"H2(g)": 4.7, "Ru(EtCp)2(g)": -0.52}, "left_on_each_nm2": {"C*": 3.0, "CCCC*": 1.0, "Al*": 0.17, "CCC*": 0.053}, "one_of_its_routes": "Ru(EtCp)2(g) → Ru(s) + 7/2 CCCC* + 9 H2(g)", "steps": [{"step": "Ru(EtCp)2(g) → Ru(EtCp)2*", "values": "as above"}, {"step": "Ru(EtCp)2* → Ru(cyclo[C(CH2CH2)CHCHCHCH])(EtCp)* + H*", "values": "as above"}, {"step": "Ru(cyclo[C(CH2CH2)CHCHCHCH])(EtCp)* → Ru(EtCp)* + cyclo[C(CH2CH2)CHCHCHCH]*", "values": "as above"}, {"step": "Ru(EtCp)* → Ru(cyclo[C(CH2CH2)CHCHCHCH])* + H*", "values": "as above"}, {"step": "Ru(cyclo[C(CH2CH2)CHCHCHCH])* → Ru* + cyclo[C(CH2CH2)CHCHCHCH]*", "values": "as above"}, {"step": "cyclo[C(CH2CH2)CHCHCHCH]* → cyclo[C(CHCH2)CHCHCHCH]* + H*", "times": "2", "values": "as above"}, {"step": "cyclo[C(CHCH2)CHCHCHCH]* → cyclo[C(CHCH)CHCHCHCH]* + H*", "times": "2", "values": "as above"}, {"step": "cyclo[C(CHCH)CHCHCHCH]* → cyclo[C(CHC)CHCHCHCH]* + H*", "times": "2", "values": "as above"}, {"step": "cyclo[C(CHC)CHCHCHCH]* → cyclo[C(CC)CHCHCHCH]* + H*", "times": "2", "values": "as above"}, {"step": "cyclo[C(CC)CHCHCHCH]* → cyclo[C(CC)CCHCHCH]* + H*", "times": "2", "values": "as above"}, {"step": "cyclo[C(CC)CCHCHCH]* → CCHCHCHCCC*", "times": "2", "values": "as above"}, {"step": "CCHCHCHCCC* → CCHCHCHC* + C2*", "times": "2", "values": "as above"}, {"step": "CCHCHCHC* → CCHCHCC* + H*", "times": "2", "values": "as above"}, {"step": "CCHCHCC* → CCHCHC* + C*", "times": "2", "values": "as above"}, {"step": "CCHCHC* → 2 CHC*", "times": "2", "values": "as above"}, {"step": "CHC* → C2* + H*", "times": "4", "values": "as above"}, {"step": "C2* → 2 C*", "times": "5/2", "rev-vdW-DF2": [-0.73, 1.11, 1.5, 3.5, 4.9], "r²SCAN+rVV10": [-0.88, 1.13, 1.3, 3.4, 4.8], "optB88-vdW": [-0.63, 1.2, 0.5, 2.7, 4.2], "RPBE": [-0.8, 1.32, -0.7, 1.7, 3.4], "bonds_at_the_saddle": "C–C 1.94 Å", "log10_prefactor": 13.3}, {"step": "C2* + C* → CCC*", "times": "7/2", "values": "as above"}, {"step": "CCC* + C* → CCCC*", "times": "7/2", "rev-vdW-DF2": [0.07, 1.35, -1.5, 1.0, 2.8], "r²SCAN+rVV10": [0.18, 1.47, -2.8, 0.0, 1.9], "optB88-vdW": [0.06, 1.36, -1.6, 0.9, 2.7], "RPBE": [0.12, 1.35, -1.5, 1.0, 2.8], "bonds_at_the_saddle": "C–C 1.96 Å", "log10_prefactor": 12.9}, {"step": "2 H* → H2*, with no saddle by assumption", "times": "9", "note": "Many starts of H2* fell apart as they relaxed on the learned potential PET-MAD, so the simulation lets it split and rejoin with no saddle, beside any path that has one. DFT didn't test that.", "reaction_energy_eV": {"rev-vdW-DF2": 0.52, "r²SCAN+rVV10": 0.66, "optB88-vdW": 0.5, "RPBE": 0.49}}, {"step": "H2* → H2(g)", "times": "9", "rev-vdW-DF2": [0.78, 0.78, 6.4, 7.8, 8.7], "r²SCAN+rVV10": [0.94, 0.94, 4.7, 6.4, 7.5], "optB88-vdW": [0.69, 0.69, 7.4, 8.6, 9.4], "RPBE": [0.56, 0.56, 8.7, 9.7, 10.4], "log10_prefactor": 14.7}, {"step": "Ru* → Ru(s)", "values": "as above"}]}, "by_thermodynamics": {"about": "Each reactant's most favourable overall reaction by itself or with the film, whatever its rate, among the calculated solids and this network's gases, by rev-vdW-DF2's free energy at 300 °C.", "Ru(EtCp)2": {"reaction": "Ru(EtCp)2(g) → Ru(s) + 19/2 C(s) + 9/2 CH4(g)", "electronic energy, and free energy at 200, 300 and 400 °C with each gas at 1 bar, in eV": {"rev-vdW-DF2": [-4.77, -7.06, -7.48, -7.89], "r²SCAN+rVV10": [-4.83, -7.13, -7.55, -7.95], "optB88-vdW": [-4.96, -7.26, -7.68, -8.08], "RPBE": [-3.83, -6.12, -6.54, -6.95]}, "agreement": "The functionals agree on the sign at 300 °C, where they differ by up to 1.14 eV, or 16% of its mean size."}, "AlH(CH3)2": {"reaction": "2 RuAl(s) + AlH(CH3)2(g) → Ru2Al3(s) + 1/4 C(s) + 7/4 CH4(g)", "electronic energy, and free energy at 200, 300 and 400 °C with each gas at 1 bar, in eV": {"rev-vdW-DF2": [-2.38, -2.33, -2.35, -2.35], "r²SCAN+rVV10": [-2.65, -2.59, -2.61, -2.62], "optB88-vdW": [-2.22, -2.17, -2.18, -2.19], "RPBE": [-2.33, -2.28, -2.3, -2.3]}, "agreement": "The functionals agree on the sign at 300 °C, where they differ by up to 0.43 eV, or 18% of its mean size."}}, "decomposition_in_the_gas": {"method": "Single points in Gaussian bases in our DFT code, on PBE0-D3(BJ) structures, for the single steps that a search with the learned potential OrbMol-v2 found likeliest. Saddles have transition-state theory's rates, and bonds that break without one a ceiling, from rejoining at every collision. The rates are for 10 Pa of the vapour in 100 Pa of N2, and are forward ones alone, so less is lost where the products rejoin. Surfaces, chains and routes of several steps aren't counted, and can be far faster. Against 5 measured rates of silanes' and aluminium alkyls' eliminations at high pressure, the rates were off by a mean factor of 18.1 in ωB97M-V, 19.8 in PBE0-D3(BJ) and 86.0 in r²SCAN-D4. As free-energy barriers, in ωB97M-V, 8 differences between them of over 0.2 eV (0.68 on average) were 29% off, and 100% had the right sign. So ωB97M-V missed our pass mark (tenfold, with differences under 50% off and 85% right in sign). No transition metal's rate was checked, nor the slowing at low pressure. These rates aren't in the simulation.", "Ru(EtCp)2": {"fastest_at_400_°C": "Ru(EtCp)2 → Ru(cyclo[C(CH2)CHCHCHCH])(EtCp) + CH3", "log10 of a ceiling on the calculated channels' forward rate per second at 200, 300 and 400 °C": {"ωB97M-V": [-18.3, -11.7, -7.0], "PBE0-D3(BJ)": [-16.8, -10.4, -5.9], "r²SCAN-D4": [-13.3, -7.5, -3.5], "ωB97M(2)": [-18.6, -11.9, -7.2], "CCSD(T)": [-17.8, -11.2, -6.6]}}, "AlH(CH3)2": {"fastest_at_400_°C": "AlH(CH3)2 → AlH(CH3) + CH3", "log10 of a ceiling on the calculated channels' forward rate per second at 200, 300 and 400 °C": {"ωB97M-V": [-20.9, -14.0, -9.5], "PBE0-D3(BJ)": [-19.9, -12.5, -7.8], "r²SCAN-D4": [-18.8, -11.5, -6.9], "ωB97M(2)": [-21.1, -13.9, -9.3], "CCSD(T)": [-20.2, -13.2, -8.7]}, "notes_on_the_results": {"doubts": ["The splitting of Al2H2(CH3)4 or Al3H3(CH3)6 isn't counted as decomposition. In ωB97M-V, under 0.1% of the formula units in 10 Pa are single AlH(CH3)2 at 100 °C, and 99.9% at 400 °C. The total lacks their reactions with each other, and the oligomers' own channels."]}}}}, "simulated_growth": {"about": "Simulated every 25 °C. Growth is the metal's atoms a nm² in the last cycle, and counts from 0.15. It's unlimited, as in chemical vapour deposition, if it's over 30 or if a dose of the precursor by itself still deposits over a quarter as much after 200 to 1,900 s of it, on the shared steps, which lack any traps or routes that this cycle's add. That deposit may then still be changing, by tenfold or more. What one reactant deposits otherwise is named at about that share, and etching is a net loss of the metal. Such rates assume an endless supply of gas. Self-limited growth needn't be saturated, since the cycle may clear the residues that stop a reactant by itself. A window is where growth is self-limited, the metal's share of the deposit is within 9 at.% of the film's, the precursor doesn't go on depositing with its residues, and no foreign solid is named. One is named only if it's favoured at the end of every dose (in unlimited growth, of the precursor's), among the elements and the incomplete set of compounds, nearly all binary, that were calculated. The face also has to hold over one atom a nm² of each of its foreign elements, even if only in whole ligands, so a solid may be favoured within a window too. Of several, the one that gains most for each of its atoms is named, though another may be more stable. All four functionals put every checked deposition from a halide, a carbonyl or RuO4 too far uphill, by about half of its enthalpy's mean size, so a lack of growth, or etching, may be false even where they agree.", "doubt": "The precursor's carbon has no sink in the model's main runs, so any that stays shuts the face, and limits the growth by assumption. A lack of deposition by the precursor alone, or a window's upper end, is therefore no sign that it's stable. In the other limit, if its carbon can also become graphite with no barrier, which may be too easy, the precursor alone first goes on depositing at 225 °C in rev-vdW-DF2. Only bare C atoms and chains become graphite, so any other fragments can jam the face, and delay that by over 100 K.", "rev-vdW-DF2": {"outcomes": {"50 to 650 °C": "no growth of RuAl, with solid C favoured"}, "°C": [100, 150, 200, 250, 300, 350, 400], "Ru in a cycle": [0, 0, 0, 0, 0, 0, 0], "Al in a cycle": [0, 0.19, 0.0052, 0, 0, 0, 0.036], "Ru from the precursor alone, with no sink for its carbon": [0, 0, 0.016, 0, 0, 0, 0], "Ru from the precursor alone, if its residues can form solids, and its carbon graphite, with no barrier": [0, 0, 0.077, 1.8, 14, 100, 410], "still_changing_in_the_last_cycle": "175 to 200, 400 to 475 and 550 to 650 °C", "C left in broken ligands by its first dose": [18, 19, 19, 19, 16, 11, 7.2], "at_400_°C_where_the_cycles_give_no_growth": {"left_on_each_nm2": {"Al*": 14, "Al(CH3)*": 7.9, "CCHCHCHC*": 2.2, "CCHC(CC)CC*": 1.4}}}, "r²SCAN+rVV10": {"outcomes": {"50 to 650 °C": "no growth of RuAl, with solid C favoured"}, "°C": [100, 150, 200, 250, 300, 350, 400], "Ru in a cycle": [0, 0, 0, 0, 0, 0, 0], "Al in a cycle": [0, 0.0057, 0.049, 0.14, 0, 0, 0], "Ru from the precursor alone, with no sink for its carbon": [0, 0, 0, 0.0059, 0, 0, 0], "Ru from the precursor alone, if its residues can form solids, and its carbon graphite, with no barrier": [0, 0, 0, 0.014, 0.37, 3.6, 16], "still_changing_in_the_last_cycle": "125, 225 to 250, 475 to 500 and 550 to 650 °C", "C left in broken ligands by its first dose": [18, 17, 18, 17, 16, 14, 12], "at_400_°C_where_the_cycles_give_no_growth": {"left_on_each_nm2": {"Al(CH3)*": 7.9, "Al*": 4.7, "CCHCCC*": 2.0, "CCHCHCHC*": 1.6}, "most_limiting_step": "The face is still slowly filling with C, of which the doses remove less than they bring."}}, "optB88-vdW": {"outcomes": {"50 to 650 °C": "no growth of RuAl, with solid C favoured"}, "°C": [100, 150, 200, 250, 300, 350, 400], "Ru in a cycle": [0, 0, 0, 0, 0, 0, 0], "Al in a cycle": [0.03, 0.04, 0, 0, 0, 0, 0.032], "Ru from the precursor alone, with no sink for its carbon": [0, 0.014, 0, 0, 0, 0, 0], "Ru from the precursor alone, if its residues can form solids, and its carbon graphite, with no barrier": [0, 0.016, 0.12, 2.5, 17, 160, 780], "still_changing_in_the_last_cycle": "75, 125 to 150, 400 and 600 to 650 °C", "C left in broken ligands by its first dose": [9.7, 13, 18, 20, 17, 11, 7.5], "at_400_°C_where_the_cycles_give_no_growth": {"left_on_each_nm2": {"Al*": 14, "Al(CH3)*": 7.9, "CCHCHCHC*": 2.6, "CCHC(CC)CC*": 1.9}}}, "RPBE": {"outcomes": {"50 to 650 °C": "no growth of RuAl, with solid C favoured"}, "°C": [100, 150, 200, 250, 300, 350, 400], "Ru in a cycle": [0, 0, 0, 0, 0, 0, 0], "Al in a cycle": [0, 0, 0, 0, 0, 0, 0], "Ru from the precursor alone, with no sink for its carbon": [0, 0, 0, 0, 0, 0, 0], "Ru from the precursor alone, if its residues can form solids, and its carbon graphite, with no barrier": [0, 0, 0, 0, 0, 0, 0], "still_changing_in_the_last_cycle": "125 to 150 and 550 °C", "C left in broken ligands by its first dose": [0, 0, 0, 0, 0, 0, 0], "at_400_°C_where_the_cycles_give_no_growth": {"left_on_each_nm2": {"Al*": 13, "Al(CH3)*": 7.9, "CCHCHCHC*": 4.0, "CCHCHCC*": 0.4}}}, "rev-vdW-DF2, if every adsorbate crowds every other": {"50 to 275 °C": "no growth of RuAl, with solid C favoured", "300 to 325 °C": "no growth of RuAl, with solid C favoured; the co-reactant by itself, from the clean face, goes on depositing its own metal", "350 °C": "the cycles deposit an excess of the co-reactant's metal, with solid C favoured; the co-reactant by itself, from the clean face, goes on depositing its own metal", "375 to 525 °C": "the equations couldn't be integrated", "550 to 650 °C": "the cycles deposit an excess of the co-reactant's metal, with solid C favoured; the co-reactant by itself, from the clean face, goes on depositing its own metal"}}, "one_simulated_cycle": {"about": "Cycle 100 of rev-vdW-DF2's simulation at 400 °C, on each nm². Only the largest amounts are given.", "doses": [{"dose": "Ru(EtCp)2", "gases_given_off_less_taken_up": {"H2(g)": 0.0077}, "left_after_its_purge": {"Al*": 14, "Al(CH3)*": 7.9, "CCHCHCHC*": 2.2, "CCHC(CC)CC*": 1.4, "CCHCCC*": 0.66, "CCHCHCC*": 0.073}, "change_in_solids": {}}, {"dose": "AlH(CH3)2", "gases_given_off_less_taken_up": {"CH3(g)": 0.058, "AlH(CH3)2(g)": -0.038, "H2(g)": 0.031}, "left_after_its_purge": {"Al*": 14, "Al(CH3)*": 7.9, "CCHCHCHC*": 2.2, "CCHC(CC)CC*": 1.4, "CCHCCC*": 0.66, "CCHCHCC*": 0.059}, "change_in_solids": {"RuAl2(s)": -0.025}}], "atoms_still_piling_up_in_each_cycle": {"C": 0.012}}, "simulated_window_up_to_400_°C": {"rev-vdW-DF2": "none", "r²SCAN+rVV10": "none", "optB88-vdW": "none", "RPBE": "none", "agreement": "No functional has one.", "rev-vdW-DF2, if every adsorbate crowds every other": "none"}}